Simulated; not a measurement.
{"formula": "BaAu2Bi4", "space_group": "Cmmm", "property": "one free layer's structure and bands, and the energy to peel it off the crystal", "method": {"name": "r²SCAN+rVV10", "program": "dft", "known_error": "In our tests its exfoliation energies lay within the wide scatter of measurements for three crystals and 35% under the one measurement for a fourth, and of gapless layers only graphene has been compared, whose work function it put 0.3 eV too low."}, "notes": ["Energies are for each Å² that the layer has in the crystal.", "The layer's values leave out spin–orbit coupling.", "The layer was relaxed with about 14 Å of vacuum between its images, keeping its symmetry, and wasn't tested for distortions or unstable vibrations. Its cell is converged to about 0.3% by its stress, with any steps made between relaxations in fixed cells.", "The space group and the ground state are the bulk crystal's, as are the sizes of the errors in the later notes, though their warnings about the method hold for the layer too."], "caution": "Some of these results are doubtful; see the notes after them.", "structure": {"free_layer": {"layer_group_in_its_standard_setting": "p4/mmm", "cell": {"a": 4.591, "b": 4.591, "gamma": 90.0}, "columns": ["element", "x", "y", "height_Å"], "atoms": [["Ba", 0.0, 0.0, 0.0], ["Au", 0.5, 0.5, -1.353], ["Au", 0.5, 0.5, 1.353], ["Bi", 0.0, 0.5, -3.236], ["Bi", 0.5, 0.0, -3.236], ["Bi", 0.0, 0.5, 3.236], ["Bi", 0.5, 0.0, 3.236]], "relaxed_in": "r²SCAN+rVV10"}, "bulk_crystal": {"cell": {"a": 4.685, "b": 18.882, "c": 4.685}, "sites": [["Ba", "2a", 0, 0, 0], ["Au", "4j", 0, 0.4283, 0.5], ["Bi", "4i", 0, 0.3319, 0], ["Bi", "4j", 0, 0.1669, 0.5]], "relaxed_in": "r²SCAN+rVV10", "starting_structure": "a calculated one from the Alexandria database"}}, "values": {"exfoliation_energy_meV_per_Å2": 36.6, "exfoliation_energy_meV_per_atom": 115, "layer_band_gap_eV": 0.0, "layer_states_at_fermi_level_per_eV_per_atom": 0.38, "layer_work_function_eV": 4.52, "layer_magnetic_order": "none", "layer_thickness_between_outermost_nuclei_Å": 6.47, "layer_strain_when_freed_percent": -2.0, "layer_spacing_in_the_crystal_Å": 9.44, "shortest_contact_between_layers_Å": 3.88}, "ground_state": {"method": "r²SCAN+rVV10", "program": "dft", "energy_above_hull_meV_per_atom": 81, "magnetic_order": "none"}, "notes_on_the_results": {"notes": ["The shortest contact between the crystal's layers is Bi–Bi, which may be partly a chemical bond, unlike those in the van der Waals crystals of our tests.", "The remaining notes are on the crystal's structure and ground state.", "Another structure of this formula, one from Alexandria in space group P4_2/mnm, lies 13 meV per atom below the crystal."]}, "run_times": {"this_property": ["r²SCAN+rVV10 single point, 5 runs (7 atoms): from 18 s (144 k-points, spin-polarised, cell with vacuum) to 30 s (1,008 k-points) on 16 vCPUs, summing to 1.9 min.", "r²SCAN+rVV10 single point, 2 runs (7 atoms, 144 k-points, cell with vacuum): 18 to 27 s each on 4 vCPUs (Intel Xeon).", "r²SCAN+rVV10 relaxation in a fixed cell, 3 runs (7 atoms, 144 k-points, cell with vacuum): from 7 s (3 steps) to 14 s (5 steps) on 16 vCPUs (Intel Xeon), summing to 29 s.", "r²SCAN+rVV10 single point with band energies (7 atoms, 144 k-points, bands at 75 k-points, cell with vacuum): 11 s on 16 vCPUs (Intel Xeon).", "Together these used 44 vCPU-minutes."]}}